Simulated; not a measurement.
{"formula": "Fr2Cu2F7", "space_group": "C2/m", "property": "refractive index and optical absorption", "method": {"name": "r²SCAN by independent particles, moved to HSE06's gap, without excitons, local fields, phonons or spin–orbit coupling", "program": "dft", "known_error": "We have no test on magnets, and in our tests on 54 other crystals with direct gaps over 1.2 eV, it missed the refractive index measured below the gap by 3% on average."}, "notes": ["In a magnet one shift for all transitions is crude, and those within an ion's own shell, which colour many such crystals, are missing.", "The onsets share the error of HSE06's gap. In our tests on 44 magnetic insulators of 3d metals, HSE06 missed the measured gap, mostly an edge of absorption, by 0.7 eV on average, and was usually too wide.", "Coordinates of k are in the reciprocal axes of the conventional cell.", "The remaining notes are on the crystal's structure and ground state.", "Nearly all the compounds of Fr from which the hull is built are copies of like elements' compounds, so a missing competing phase is likelier than usual.", "r²SCAN can choose the wrong magnetic order, or give one to a crystal that really has none."], "caution": "Some of these results are doubtful; see the notes after them.", "structure": {"cell": {"a": 6.4, "b": 13.755, "c": 4.973, "beta": 114.93}, "sites": [["Fr", "4g", 0, 0.1688, 0], ["Cu", "4i", 0.3255, 0, 0.6661], ["F", "2c", 0, 0, 0.5], ["F", "4i", 0.3568, 0, 0.1767], ["F", "8j", 0.1825, 0.3696, 0.3359]], "relaxed_in": "r²SCAN", "starting_structure": "a guess, made by putting other elements into another crystal's structure, with its cell estimated from like compounds, by learned potentials and a fit to DFT's volumes"}, "values": {"refractive_index_at_long_wavelengths": 2.13, "electronic_permittivity": 4.96, "refractive_index_at_589_nm": 1.27, "refractive_index_at_589_nm_by_polarisation": {"perpendicular to the bc plane": 0.33, "along c": 1.59, "along b": 1.89}, "birefringence_at_long_wavelengths": 1.449, "birefringence_at_589_nm": 1.555, "abbe_number": null, "onset_of_direct_absorption_at_1_per_μm_eV": 1.05, "onset_above_band_gap_eV": 0.06, "onset_of_direct_absorption_at_10_per_μm_eV": 1.1, "direct_absorption_at_589_nm_per_μm": 5.8, "efficiency_of_an_ideal_solar_cell_0.5_μm_thick_by_direct_absorption_percent": 26.1}, "ground_state": {"method": "r²SCAN", "program": "dft", "energy_above_hull_meV_per_atom": 74, "magnetic_order": "ferromagnetic", "kind_of_order_is_decided_in_this_method": false}, "notes_on_the_results": {"notes": ["Every transition is moved up by 0.41 eV, which makes the least direct gap 1.05 eV, as in HSE06. The band gap in HSE06 is 0.99 eV, and without phonons nothing is absorbed between the two.", "The transition across r²SCAN's least direct gap, at the zone-boundary point k = (0, 1, 0.5), is weak: its Kane energy 2|p|²/m is 0.19 eV, as a mean over polarisations. The first transition at that point whose mean Kane energy is 1 eV or more lies 3.04 eV higher. But absorption is strong just above that gap, so the transition across the least direct gap doesn't describe the edge.", "Some polarisation reaches 1 per μm at 1.05 eV, and each has done so by 1.91 eV. But they don't all reach it at once until 2.20 eV.", "Up to 8 eV, the mean ε₂, smoothed by 0.1 eV, has 6 peaks, of which the lowest in energy and the most prominent are 13 at 1.2 eV, 0.73 at 1.7 eV, 2.4 at 4.2 eV and 2.7 at 5.3 eV.", "Light of 589 nm lies above the direct gap, so the index there is the real part of a complex one, which we haven't tested and which can change fast with the wavelength. The mean index rises by 0.2964 from 656 to 486 nm, for an Abbe number of 0.9, which doesn't count, since the crystal absorbs at or near those wavelengths.", "The mean indices, the absorption, its onsets and the efficiency are from n and k averaged over the three principal polarisations, whose permittivities are the eigenvalues of the complex tensor. The electronic permittivity is the mean of those eigenvalues in the static limit, and so needn't be the mean index squared. At 589 nm the three polarisations have indices of 0.33, 1.59 and 1.89, and coefficients 4πk/λ of 14, 3.2 and 0.25 per μm. The onsets that are given for single polarisations are for linear ones, which needn't be these. Where the polarisations differ much, a real film or powder can be far from their mean, depending on its grains' size and orientation. Strong transitions at lower photon energies push at least one polarisation's ε₁ near or below zero there. Local fields and those transitions' lifetimes would move and weaken that resonance, so the values at this wavelength are only rough.", "Sunlight (AM1.5G) offers 48.5 mA/cm² above the band gap of 0.99 eV, of which a film 500 nm thick on a mirror, with no reflection at its front, absorbs 40.4 by direct transitions. With only the radiative loss of a perfect absorber with that gap, a film's efficiency would be 26.1%.", "At photon energies where a polarisation has a negative ε₁ and an ε₂ under 0.05, it reflects light and hardly absorbs it, so its k counts as zero in the absorption, the onsets and the efficiency. That holds for a uniform film, and for these smeared lines, which have no far tails. Lines with tails could absorb much of that light, and so could a film of very fine grains, unless all three ε₁ are negative. Counting that k would raise the efficiency from 26.1 to 29.2%.", "The remaining notes are on the crystal's structure and ground state.", "The magnetic order is undecided, since the lowest states are too close to rank with confidence.", "The gap depends on the order: in r²SCAN and on the same k-points, another state, with opposed spins and no net moment, has a gap that is 0.07 eV wider.", "Without a U, the gap in r²SCAN of a compound with moments on an open d shell can be several times too narrow."]}, "run_times": {"this_property": ["HSE06 single point with band energies, 2 runs (11 atoms, 40 k-points, bands at 7 k-points, spin-polarised): 42 to 64 s each on 16 vCPUs (Intel Xeon).", "PBEsol+U single point, 2 runs (11 atoms, 20 k-points, spin-polarised): 14 to 23 s each on 4 vCPUs (Intel Xeon).", "PBEsol+U search for the lowest filling of the orbitals (11 atoms, 20 k-points, spin-polarised, light settings): 34 s on 4 vCPUs (Intel Xeon).", "r²SCAN single point with independent-particle optics, 2 runs (11 atoms, 192 k-points, spin-polarised): 2.0 min (1 k-point for the optics, 16 empty bands) and 6.3 min (40 empty bands, k·p interpolation between the k-points) on 16 vCPUs (Intel Xeon).", "Together these used 2.8 vCPU-hours."]}}